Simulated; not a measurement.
{"formula": "LuNiO3", "space_group": "P2_1/c", "property": "magnetic ground state among collinear orders", "method": {"name": "r²SCAN+U (U = 2.4 eV on Ni)", "program": "dft", "known_error": "On oxides and halides with a U in our tests, it told rightly whether a magnet has a net moment or is an antiferromagnet in 158 of 184, missed measured ordered moments by 0.3 μB on average, and gave an order to 10 of 11 that really have none."}, "notes": ["The moments are spins alone, and a site's is that within a sphere whose radius is about 0.4 of its atom's shortest bond.", "A label such as Ni1 counts that element's sites, in the structure's order.", "The measured crystal that matches it was made under high pressure, and may be only metastable at normal pressure.", "In our tests on oxides of divalent Mn or Ni, the gap in r²SCAN with a U was mostly too narrow, by up to 1.8 eV."], "caution": "Some of these results are doubtful; see the notes after them.", "values": {"magnetic_order": "ferromagnetic", "kind_of_order_is_decided_in_this_method": true, "net_moment_μB_per_formula_unit": 1.0, "magnetisation_T": 0.23, "site_moments_μB": {"Ni1": 1.49, "Ni2": 0.63, "O2": -0.03}, "list_of_orders": [{"order": "parallel spins", "energy_meV_per_magnetic_atom": 0}, {"order": "spins opposed in half of the Ni1–Ni2 pairs at 3.67 Å, none at 3.75 Å and none of the Ni1–Ni1 pairs at 5.11 Å", "energy_meV_per_magnetic_atom": 17.4}, {"order": "spins opposed in none of the Ni1–Ni2 pairs at 3.67 Å, half at 3.75 Å and all of the Ni1–Ni1 pairs at 5.11 Å", "energy_meV_per_magnetic_atom": 29}]}, "structure": {"cell": {"a": 5.107, "b": 5.483, "c": 8.932, "beta": 124.67}, "sites": [["Lu", "4e", 0.2272, 0.0776, 0.7494], ["Ni", "2a", 0, 0, 0], ["Ni", "2d", 0.5, 0, 0.5], ["O", "4e", 0.143, 0.187, 0.4458], ["O", "4e", 0.2604, 0.7028, 0.4422], ["O", "4e", 0.3696, 0.0373, 0.2567]], "relaxed_in": "r²SCAN+U (U = 2.4 eV on Ni)", "starting_structure": "a measured one from the Crystallography Open Database"}, "measured": ["The measured magnetic order is antiferromagnetic, at 2 K, by neutron diffraction, on a powder (Serrano-Sánchez et al., 2022).", "The measured ordered moment of its Ni atoms is 1.4 μB, the larger of two Ni sites' moments, at 2 K, by neutron diffraction, on a powder (Serrano-Sánchez et al., 2022).", "A real order can be non-collinear, or repeat over a longer distance than any of the few arrangements that are calculated.", "An ordered moment that is measured by neutrons includes the orbital part, and in an antiferromagnet is lowered by zero-point fluctuations of the spins, while a calculated one is the spin within a sphere."], "ground_state": {"method": "r²SCAN+U", "program": "dft", "energy_above_hull_meV_per_atom": 0}, "notes_on_the_results": {"notes": ["By their coarse meshes of k-points, the list's energies can be several meV off.", "The pairs that O bridges at over 140° are Ni–O–Ni at 3.67 Å (143°) and 3.75 Å (144 to 145°).", "This is the lowest state found from 18 collinear starts. The list's distances and energies, per Ni, are from rougher runs with fewer k-points, on the structure relaxed from parallel spins. With the two compared states relaxed and with the full k-points, the best other state of short period (spins opposed in all of the Ni1–Ni2 pairs at 3.67 Å, none at 3.75 Å and none of Ni1–Ni1 at 5.11 Å) lies 24 meV per Ni higher. An order that turns over less often, as with two layers up and two down, lies closer to parallel spins, at +17.4 meV per Ni in the rougher runs, but isn't counted as the best other state. The list leaves out further states, from +31 up.", "The electrons with a U may settle in several states, and this is the lowest that a search found in this cell."]}}